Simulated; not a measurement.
{"formula": "SrMg2Bi2", "space_group": "P-3m1", "property": "dielectric response", "method": {"name": "r²SCAN perturbation theory for the field, and r²SCAN+rVV10 finite displacements for the vibrations, at 0 K", "program": "dft", "known_error": "In our tests against measurements, in r²SCAN, electronic permittivities of main-group and closed-shell compounds were typically 4% too high (65 crystals), and static ones under 20 were 4% off (85, mostly measured at room temperature)."}, "notes": ["In our tests on crystals that have gaps under 1.5 eV and no Pb or Bi, the electronic permittivity was up to 40% off.", "The indices and the reflectance, at normal incidence, hold well below the gap and above the vibrations, and the polarisability is by Clausius and Mossotti's relation. A single permittivity is a mean over directions, and the single index and the reflectance follow from the mean electronic permittivity. The principal indices are listed lowest first, and the birefringence is their spread.", "Tensors have x along a and y in the plane of a and b, and a Born tensor is that of the atom at its site's listed position, with a row for each direction of the field.", "The listed frequencies are harmonic, at Γ and transverse, with each degenerate set given once. Stability away from Γ wasn't calculated.", "The remaining notes are on the crystal's structure and ground state.", "The ground state's two gaps alone don't show whether spin–orbit coupling has inverted the bands.", "Without spin–orbit coupling, the gap in r²SCAN+rVV10 of a compound of Pb, Bi or Po can be far wider than the real one, as it is in PbTe and Bi₂Te₃.", "With spin–orbit coupling a gap in r²SCAN+rVV10 is usually too narrow, unless the bands are inverted, so it needn't be nearer the real one than the gap without."], "caution": "Some of these results are doubtful; see the notes after them.", "values": {"static_permittivity": 15.5, "electronic_permittivity": 10.2, "ionic_permittivity": 5.22, "refractive_index": 3.2, "principal_refractive_indices": [3.198, 3.198, 3.201], "birefringence": 0.002, "reflectance_below_the_gap": 0.274, "electronic_polarisability_Å3_per_formula_unit": 28.5, "static_permittivity_tensor": [[15.0, 0, 0], [0, 15.0, 0], [0, 0, 16.4]], "electronic_permittivity_tensor": [[10.2, 0, 0], [0, 10.2, 0], [0, 0, 10.2]], "born_charges_e": [{"site": "Sr", "mean": 2.49, "tensor": [[2.25, 0, 0], [0, 2.25, 0], [0, 0, 2.97]]}, {"site": "Mg", "mean": 1.7, "tensor": [[1.79, 0, 0], [0, 1.79, 0], [0, 0, 1.53]]}, {"site": "Bi", "mean": -2.95, "tensor": [[-2.92, 0, 0], [0, -2.92, 0], [0, 0, -3.01]]}], "infrared_active_frequencies_cm-1": [98, 114, 200, 235], "permittivity_that_each_adds": [1.44, 1.74, 1.75, 0.3], "other_optical_frequencies_cm-1": [57, 89, 210, 219], "highest_polar_longitudinal_frequency_cm-1": 247}, "structure": {"cell": {"a": 4.798, "c": 7.936}, "sites": [["Sr", "1a", 0, 0, 0], ["Mg", "2d", "1/3", "2/3", 0.3743], ["Bi", "2d", "1/3", "2/3", 0.7467]], "relaxed_in": "r²SCAN+rVV10", "starting_structure": "a calculated one from the Materials Project"}, "ground_state": {"method": "r²SCAN+rVV10", "program": "dft", "energy_above_hull_meV_per_atom": 0, "magnetic_order": "none"}, "notes_on_the_results": {"notes": ["Of the 5.22 that the ions add to the mean permittivity, 1.75 comes from the vibration at 200 cm⁻¹ (kinetic energy 89% Mg and 11% Bi), 1.74 from that at 114 cm⁻¹ (78% Sr and 20% Bi) and 1.44 from that at 98 cm⁻¹ (84% Sr and 14% Bi). The polar vibrations' mean frequency, weighted by what each adds and taken over inverse squares, is 125 cm⁻¹.", "The lowest optical vibration's kinetic energy is 94% Bi, and the highest one's 90% Mg.", "Spin–orbit coupling more than halves the gap in r²SCAN+rVV10, so these values, which leave it out, may be far off.", "The structure's symmetry forbids piezoelectricity."]}, "run_times": {"this_property": ["r²SCAN+rVV10 finite-difference Γ-point phonons with their ground state (5 atoms, 196 k-points): 38 s on 16 vCPUs (AMD EPYC).", "r²SCAN DFPT permittivity and Born charges with their ground state (5 atoms, 196 k-points, 1,568-point k-mesh for the field's response in a reduced basis): 99 s on 16 vCPUs (AMD EPYC).", "Together these used 37 vCPU-minutes."]}}